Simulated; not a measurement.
{"formula": "Ni12ZnAs3", "space_group": "P4/mmm", "property": "electric field gradients and quadrupole couplings", "method": {"name": "r²SCAN", "program": "our DFT code", "known_error": "In our tests on 74 crystals, none a known magnet or with a U, 83 quadrupole couplings lay typically 10% from the measured ones, but small ones can be far off, and in four salts with nearly degenerate d orbitals Fe's Mössbauer splittings were mostly 1.6 to 3 times too large."}, "notes": ["The gradients are for atoms at rest. Vzz is the tensor's principal value of largest size. A coupling is the size of eQVzz/h, for the isotope's tabulated quadrupole moment Q (Stone, IAEA, INDC(NDS)-0833, 2021). A site's number counts its element's sites in the structure's order.", "The gradients are those of the magnetic state, whose order, uneven filling of the orbitals or slight distortion can give a site a gradient or an asymmetry that the structure's symmetry forbids. Where it makes a site's atoms differ, the largest is given. An NQR line leaves out the hyperfine field of that order, which would split it."], "caution": "Some of these results are doubtful; see the notes after them.", "structure": {"cell": {"a": 3.542, "c": 14.206}, "sites": [["Ni", "1a", 0, 0, 0], ["Ni", "1b", 0, 0, 0.5], ["Ni", "2g", 0, 0, 0.253], ["Ni", "4i", 0, 0.5, 0.1254], ["Ni", "4i", 0, 0.5, 0.3754], ["Zn", "1c", 0.5, 0.5, 0], ["As", "1d", 0.5, 0.5, 0.5], ["As", "2h", 0.5, 0.5, 0.2434]], "relaxed_in": "r²SCAN", "starting_structure": "a calculated one from the Alexandria database"}, "values": {"sites": {"Ni1": {"Vzz_1e21_V_per_m2": -0.45, "asymmetry": 0.0, "isotope": "61Ni", "quadrupole_coupling_size_MHz": 1.74, "highest_NQR_line_MHz": 0.872}, "Ni2": {"Vzz_1e21_V_per_m2": -5.58, "asymmetry": 0.0, "isotope": "61Ni", "quadrupole_coupling_size_MHz": 21.9, "highest_NQR_line_MHz": 10.9}, "Ni3": {"Vzz_1e21_V_per_m2": -5.91, "asymmetry": 0.0, "isotope": "61Ni", "quadrupole_coupling_size_MHz": 23.2, "highest_NQR_line_MHz": 11.6}, "Ni4": {"Vzz_1e21_V_per_m2": -3.6, "asymmetry": 0.56, "isotope": "61Ni", "quadrupole_coupling_size_MHz": 14.1, "highest_NQR_line_MHz": 7.41}, "Ni5": {"Vzz_1e21_V_per_m2": -5.63, "asymmetry": 0.25, "isotope": "61Ni", "quadrupole_coupling_size_MHz": 22.0, "highest_NQR_line_MHz": 11.1}, "Zn": {"Vzz_1e21_V_per_m2": 0.6, "asymmetry": 0.0, "isotope": "67Zn", "quadrupole_coupling_size_MHz": 1.76, "highest_NQR_line_MHz": 0.527}, "As1": {"Vzz_1e21_V_per_m2": 0.44, "asymmetry": 0.0, "Vzz_axis": "along c", "isotope": "75As", "quadrupole_coupling_size_MHz": 3.29, "highest_NQR_line_MHz": 1.64}, "As2": {"Vzz_1e21_V_per_m2": 1.39, "asymmetry": 0.0, "Vzz_axis": "along c", "isotope": "75As", "quadrupole_coupling_size_MHz": 10.4, "highest_NQR_line_MHz": 5.22}}}, "ground_state": {"method": "r²SCAN", "program": "our DFT code", "energy_above_hull_meV_per_atom": 38, "magnetic_order": "antiferromagnetic", "kind_of_order_is_decided_in_this_method": false}, "notes_on_the_results": {"notes": ["At As1, a coarser mesh of k-points changes the gradient by 14%.", "By Löwdin's projections, As1's p orbital along the axis of Vzz holds 1.24 electrons, and the two across it 1.24 each on average; As2's p orbital along the axis of Vzz holds 1.25 electrons, and the two across it 1.26 each on average. These counts move charge from anions to cations, so they compare only between sites with like neighbours, and to about 0.03 electron. In our tests an imbalance of under 0.2 electron followed the gradient poorly.", "The gradient at Ni1, Ni2, Ni3, Ni4 and Ni5 is less sure than the known error says. In our repeats of gradients over 0.3 × 10²¹ V/m² that passed our other checks, our DFT code's and VASP's sizes differed by over a quarter at 17 of 48 sites of Ni and 12 of 44 of Ir, against 4% of all others.", "At Ni1, Ni2, Ni3, Ni4, Ni5 and Zn, a coarser mesh of k-points may change the gradient by up to a quarter, or by 0.04 × 10²¹ V/m² where it is small.", "The remaining notes are on the crystal's structure and ground state.", "The magnetic order is undecided, since the lowest states are too close to rank with confidence. DFT often gives a metal weak moments that the real one lacks, so this one's may not be real."]}, "run_times": {"this_property": ["Our DFT code, r²SCAN single point with electric field gradients, 2 runs (32 atoms, spin-polarised): 2.0 min (128 k-points) and 3.3 min (288 k-points) on 16 vCPUs (AMD EPYC).", "Our DFT code, r²SCAN single point (32 atoms, 784 k-points, spin-polarised): 8.8 min on 16 vCPUs (AMD EPYC).", "Together these used 3.8 vCPU-hours."]}}